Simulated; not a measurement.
{"formula": "Li2EuGeSeS3", "space_group": "Cm", "property": "altermagnetism and spin splitting", "method": {"name": "r²SCAN", "program": "dft", "known_error": "Its classing of a given order agreed with a second analysis for all 137 antiferromagnets in our tests, so it is as sure as the calculated order and structure."}, "notes": ["These values belong to the calculated collinear order, which may well not be the real one, and another order would have others.", "The remaining notes are on the crystal's structure and ground state.", "r²SCAN can make the volume of a compound of divalent Eu 5% too small.", "r²SCAN puts europium's filled 4f states too high, so the real gap may be much wider than r²SCAN's.", "r²SCAN can choose the wrong magnetic order, or give one to a crystal that really has none."], "caution": "The crystal's structure or ground state is in some doubt; see the notes after the results.", "structure": {"cell": {"a": 7.789, "b": 9.256, "c": 6.094, "beta": 129.03}, "sites": [["Li", "4b", 0, 0.2418, 0], ["Eu", "2a", 0.4911, 0, 0.5083], ["Ge", "2a", 0.9741, 0, 0.4863], ["Se", "2a", 0.3461, 0, 0.8979], ["S", "2a", 0.9471, 0, 0.1012], ["S", "4b", 0.3159, 0.303, 0.4947]], "relaxed_in": "r²SCAN", "starting_structure": "a calculated one from the Open Quantum Materials Database"}, "values": {"is_altermagnet": false, "largest_spin_moment_within_a_sphere_μB": 6.88}, "ground_state": {"method": "r²SCAN", "program": "dft", "energy_above_hull_meV_per_atom": 4, "magnetic_order": "antiferromagnetic", "kind_of_order_is_decided_in_this_method": false}, "notes_on_the_results": {"notes": ["In the calculated order, spins are opposed in all of the Eu–Eu pairs at 6.05 Å and in all at 6.09 Å. The real crystal's pattern can be another.", "It isn't an altermagnet, since a translation takes one spin's atoms to the other's, which makes the two spins' bands the same at every k-point. None of the orders that were searched is one.", "The remaining notes are on the crystal's structure and ground state.", "The magnetic order is undecided, since the lowest states are too close to rank with confidence."]}}